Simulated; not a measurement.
{"film": "amorphous In–Ga–Zn oxide (In:Ga:Zn = 5:1:3)", "defect": "two H in an oxygen vacancy", "series": "Pairs of H in oxygen vacancies in amorphous In–Ga–Zn oxide (In:Ga:Zn = 5:1:3), from site to site", "method": "Plane-wave PAW DFT in our DFT code, at the one k-point (¼, ¼, ¼) and at the film's own fixed lattice. r²SCAN found the structures, with the middle of a smooth cutoff at 330 eV in the searches and then at 540 eV. HSE06, DD-PBE0 and HISS are single points at those structures, at 510 eV. DD-PBE0 has 1/ε∞ = 0.255 of exact exchange, by the film's calculated ε∞, and HISS is a double range-separated hybrid. An even number of electrons was relaxed without spin, and then tested for a lower magnetic state in r²SCAN, but in the hybrids only at saddles with a narrow gap. \"HSE06, relaxed\" is no single point, but has each structure converged again in HSE06. At each charge DFT relaxed starting structures about the site, and for a full shell that stayed there a learned potential proposed more. The lowest form at the site was taken, which needn't be the lowest in the cell. Where hops were searched, it then settled, step by step, into any lower minimum that it reaches with its electrons kept, either over less than 0.2 eV or, if that minimum is no hop away, by a way no higher than its lowest hop. Values are for the settled form unless they say otherwise. At charge 0 only forms with both H on metals were searched, and others may lie lower. At +2, which was searched less widely, the pair is H₂, or one H on metal with a hydroxyl near it. A formation energy has the Fermi level at the conduction edge, counts O from ½O₂ and H from ½H₂ at rest, and has Kumagai and Oba's correction for a charge's images. A level (q/q′) is the Fermi level at which those charges tie. Levels are counted from the same method's conduction edge in the perfect cell, with its atoms at rest, so a negative one is in the gap and a positive one in the band. That edge is at Γ, from a 2×2×2 mesh. Electrons that spread over more than a quarter of the atoms are the band's, and give no value. Atoms' shares and charges, lengths and harmonic wavenumbers are r²SCAN's. A free energy adds the ideal gas and three modes for each atom that comes or goes, and no other change in the film's vibrations or edges. To see whether the glass itself had relaxed, each full shell's form was undone, with any missing O put back in the best of up to 25 holes. A form one hop away wasn't, and may include such a gain. It's the end of one of the lowest few hops, and others may end lower. In, Ga and Zn count as bonded to O within 2.65, 2.35 and 2.5 Å, and to H within 2.45, 2.2 and 2.25. A bond to O is broken or made if it passes that by 0.15 Å on both sides. Coordinates are in Å from the O, the vacant site, the H or the middle of two H.", "film's_making": "The film is modelled by 6 cubic, periodic and stoichiometric cells of 168 atoms, with no surface and no hydrogen of their own. A learned potential cooled each from a melt, at 10 K/ps from 1,900 to 700 K, at no pressure. 2 more of this film's cells were dropped for beginning to crystallise. r²SCAN relaxed the cells to zero pressure, though a cube keeps a shear stress of about 1 GPa, and aged them: it put a vacancy (neutral, and +2) or a proton at each O, or a hydride beside each metal atom, relaxed, undid that and relaxed again, and kept any form that was over 0.04 eV lower with no O–O or metal–metal bond. A wider search can still find lower ones. A sputtered or ALD film isn't made so, and its structure may differ.", "known_errors": "At 34 sites r²SCAN's search was repeated with twice the effort and another seed. Of their 60 forms, 49 kept their energy within 0.05 eV. Seven came out lower, by up to 0.4 eV (about 30% of r²SCAN's gap), and four higher, by up to 0.75. Forms in five compositions were relaxed again in cells eight times as large, in r²SCAN at the lower cutoff and with no new search. Some bare vacancies then gave their electrons to the band, and fell by 0.4 to 1.5 eV (30% of r²SCAN's gap or more), so the small cell can hold forms that a film wouldn't. They were all three neutral ones whose filled level lay within 0.3 eV of the conduction edge, three of 13 from there to 0.7, and seven of nine at +1 within 0.6, but none of 13 deeper forms. With electrons kept at the defect, 39 levels moved by 0.05 eV (root mean square; 4% of that gap), and 81 formation energies by 0.06, but 20 others, in which more than five atoms move over 0.5 Å, by 0.18 (15%). At the same structures, 16 r²SCAN levels differed in VASP by 0.04 eV, and 40 formation energies by 0.07 (root mean squares; 3 and 5% of the gap). From each method's conduction edge, 29 levels lay on average 0.57 eV higher in r²SCAN than in the RPA with G₀W₀'s edge, and 0.40 higher in HSE06 (19 and 14% of G₀W₀'s gap). DD-PBE0's and HISS's differed from the RPA's by 2 and 5% of it (root mean squares), though their gaps are 17% wider.", "lab_check": "We found no measured thermodynamic level or formation energy of this defect in an amorphous film, so those and their trends with composition are unchecked. HSE06's gap of amorphous InGaZnO₄ is 21% under measured ones, and DD-PBE0's and HISS's are 8 to 9% over.", "cell": {"atoms": "In40 Ga8 Zn24 O96", "side_Å": 13.02, "film's_density_g/cm³": 6.31}, "site": "cell 4, site 110 (In3Zn), an O that was chosen at random, apart from its cell's others", "that_O_in_the_perfect_film": {"its_metals_(and_how_many_O_each_has)": "Zn at 2.10 Å (4 O), In at 2.10 Å (5 O), In at 2.12 Å (5 O), In at 2.33 Å (6 O)", "Bader_charge_e": -1.31, "electron's_potential_energy_over_the_mean_at_O_eV": -0.1, "atoms_within_3.5_Å_xyz": "O 0.00 0.00 0.00; Zn 0.30 1.64 1.28; In -1.09 -1.01 1.49; In -0.79 0.55 -1.89; In 1.42 -1.55 -1.00; O 0.23 0.41 2.80; O 0.83 -0.48 -2.74; O -0.05 -3.02 -0.56; O 2.07 -2.19 0.90; O -0.08 2.67 -1.82; O 1.54 2.82 0.50; O -2.56 1.44 -1.43; O -1.58 2.52 1.41; O -2.63 -2.00 0.45; O -1.81 -1.33 -2.59; O -0.03 -2.51 2.43"}, "cell's_gap_eV": {"r²SCAN": 1.19, "HSE06": 2.26, "DD-PBE0": 3.0, "HISS": 3.17, "HSE06, relaxed": 2.32}, "calculated_static_permittivity_in_the_correction": 14.3, "charges": [{"charge": "+2", "starting_structures": "31, of which 1 went to another place or bonding", "hydrogen_is": "one H on metal and a hydroxyl", "hydrogen": [{"nearest_O_Å": 2.712, "its_metals": "In at 1.87 Å (4 O), In at 1.96 Å (4 O)", "other_H_Å": 2.667, "Bader_charge_e": -0.48}, {"nearest_O_Å": 1.0, "next_O_Å": 1.71, "between_those_O_Å": 2.69, "nearest_O's_metals": "In at 2.14 Å (5 O), In at 2.20 Å (6 O), In at 2.60 Å (5 O)", "other_H_Å": 2.667, "Bader_charge_e": 0.63}], "from_the_chosen_site_Å": 0.86, "film's_change": {"furthest_move": "O by 2.10 Å", "move_over_0.5_Å": "9 O and 4 Zn", "bonds_broken": "5 In–O and 4 Zn–O", "bonds_made": "3 In–O and 4 Zn–O"}, "H's_wavenumbers_cm⁻¹": [3041, 1531, 1061, 1003, 775, 577], "formation_energy_eV": {"r²SCAN": 1.34, "HSE06": 1.57, "DD-PBE0": 2.22, "HISS": 2.58, "HSE06, relaxed": 1.64}, "of_which_the_images'_correction_in_r²SCAN_eV": 0.34, "to_add_for_a_free_energy_eV": {"note": "Those two gases can't be in equilibrium together. In H₂, water sets a far lower potential for O, which wasn't calculated."}}, {"charge": "+1", "starting_structures": "2, of which 2 gave electrons to the conduction band", "no_form": "r²SCAN found none here, and the hybrids weren't tried."}, {"charge": "0", "starting_structures": "39", "hydrogen_is": "two H on metals", "hydrogen": [{"nearest_O_Å": 2.808, "its_metals": "In at 1.86 Å (4 O), In at 2.08 Å (5 O)", "other_H_Å": 2.623, "Bader_charge_e": -0.47}, {"nearest_O_Å": 2.682, "its_metals": "In at 1.88 Å (5 O)", "other_H_Å": 2.623, "Bader_charge_e": -0.47}], "from_the_chosen_site_Å": 0.79, "film's_change": {"furthest_move": "O by 1.18 Å", "move_over_0.5_Å": "5 O and 3 Zn", "bonds_broken": "3 In–O and 2 Zn–O", "bonds_made": "3 In–O and 3 Zn–O"}, "H's_wavenumbers_cm⁻¹": [1418, 1236, 747, 644, 633, 551], "formation_energy_eV": {"r²SCAN": 4.48, "HSE06": 4.35, "DD-PBE0": 4.35, "HISS": 4.59, "HSE06, relaxed": 4.34}, "a_lower_form_one_hop_away": {"hop": "from two H on metals to H₂", "barrier_in_r²SCAN_eV": 0.87, "formation_energy_eV": {"r²SCAN": 3.71, "HSE06": 3.52, "DD-PBE0": 3.53, "HISS": 3.78, "HSE06, relaxed": 3.52}}, "to_add_for_a_free_energy_eV": {"note": "Those two gases can't be in equilibrium together. In H₂, water sets a far lower potential for O, which wasn't calculated."}}], "level_(+2/0)_from_the_conduction_edge_eV": {"r²SCAN": 1.57, "HSE06": 1.39, "DD-PBE0": 1.07, "HISS": 1.01, "HSE06, relaxed": 1.35}, "that_level_with_the_lower_forms_one_hop_away_eV": {"r²SCAN": 1.19, "HSE06": 0.98, "DD-PBE0": 0.65, "HISS": 0.6, "HSE06, relaxed": 0.94}, "stable_charge_at_the_conduction_edge,_before_any_hop": {"r²SCAN": "+2", "HSE06": "+2", "DD-PBE0": "+2", "HISS": "+2", "HSE06, relaxed": "+2"}, "those_methods_agree_on_it": true, "formation_energy_of_this_site's_vacancy_with_no_H,_before_any_settling_elsewhere,_by_charge_eV": {"+2": {"r²SCAN": 2.51, "HSE06": 2.79, "DD-PBE0": 3.47, "HISS": 4.03, "HSE06, relaxed": 2.81}, "0": {"r²SCAN": 3.52, "HSE06": 3.23, "DD-PBE0": 3.25, "HISS": 3.57, "HSE06, relaxed": 3.22}}, "energy_of_filling_it_from_H₂,_for_each_H,_with_electrons_at_the_conduction_edge_eV": {"from charge 0 to 0": {"r²SCAN": 0.48, "HSE06": 0.56, "DD-PBE0": 0.55, "HISS": 0.51, "HSE06, relaxed": 0.56}, "from charge +2 to 0": {"r²SCAN": 0.98, "HSE06": 0.78, "DD-PBE0": 0.44, "HISS": 0.28, "HSE06, relaxed": 0.76}}, "notes": ["At charge +2, the film doesn't go back once the defect is undone, but in r²SCAN stays 0.26 eV over where it began."], "note_on_the_runs": "A run of rough relaxations has up to four, with the time of all and the steps of the longest.", "run_times": ["rough r²SCAN relaxations of a search, in our DFT code, 34 runs (168 to 169 atoms): 92 to 641 s each on 8 vCPUs (AMD EPYC, Intel Xeon).", "relaxations with a learned potential, and not DFT, 2 runs (169 atoms): 7 to 9 s each on one shared H100.", "r²SCAN relaxation and single point, in our DFT code, 4 runs (168 to 169 atoms): 168 to 197 s each on 8 vCPUs (AMD EPYC).", "single points in HSE06, DD-PBE0, HISS, with the search for lower states, in our DFT code, 3 runs (168 to 169 atoms): 37 to 44 s each on one H200.", "HSE06 relaxation and single point, in our DFT code, 3 runs (168 to 169 atoms): 21 to 25 s each on one H200.", "r²SCAN force constants by finite differences, in our DFT code, 3 runs (168 to 169 atoms): 161 to 581 s each on 8 vCPUs (AMD EPYC).", "the molecule O₂ in each method, in our DFT code (2 atoms): 43 s on one H200.", "the molecule H₂ in each method, in our DFT code (2 atoms): 44 s on one H200.", "rough r²SCAN relaxations of a search, in our DFT code (168 atoms): 12 s on one H200.", "r²SCAN relaxation and single point, in our DFT code (168 atoms): 15 s on one H200.", "single points in r²SCAN, HSE06, DD-PBE0, HISS, with the search for lower states, in our DFT code (168 atoms): 146 s on one H200.", "single points in HSE06, with the search for lower states, in our DFT code (168 atoms): 41 s on one H200."]}